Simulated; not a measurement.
{"formula": "K2AgFeCl6", "space_group": "P2_1/c", "property": "altermagnetism and spin splitting", "method": {"name": "r²SCAN+U+rVV10 (U = 2.5 eV on Fe)", "program": "dft", "known_error": "Its classing of a given order agreed with a second analysis for all 137 antiferromagnets in our tests, and r²SCAN overstated the largest splitting by 40% in the one metal that we set against photoemission (Yang et al., arXiv:2405.12575)."}, "notes": ["These values belong to the calculated collinear order, which may well not be the real one, and another order would have others.", "The remaining notes are on the crystal's structure and ground state.", "In our tests on five chlorides and bromides, the gap in r²SCAN with a U was up to 1.5 eV too narrow.", "r²SCAN+U+rVV10 can choose the wrong magnetic order, or give one to a crystal that really has none."], "values": {"is_altermagnet": true, "largest_spin_moment_within_a_sphere_μB": 4.02, "wave_type": "d", "mean_splitting_in_the_top_1_eV_of_filled_states_eV": 0.015, "mean_splitting_in_the_bottom_1_eV_of_empty_states_eV": 0.005, "largest_splitting_in_those_filled_states_eV": 0.077, "is_clearly_below_other_sorts_of_order": false, "best_other_order_less_best_altermagnet_meV_per_magnetic_atom": 0.4}, "structure": {"cell": {"a": 6.904, "b": 7.127, "c": 12.073, "beta": 124.57}, "sites": [["K", "4e", 0.2312, 0.0635, 0.7506], ["Ag", "2a", 0, 0, 0], ["Fe", "2d", 0.5, 0, 0.5], ["Cl", "4e", 0.1786, 0.188, 0.4629], ["Cl", "4e", 0.28, 0.7179, 0.466], ["Cl", "4e", 0.3364, 0.0058, 0.2639]], "relaxed_in": "r²SCAN+U+rVV10 (U = 2.5 eV on Fe)", "starting_structure": "a calculated one from the Alexandria database"}, "ground_state": {"method": "r²SCAN+U+rVV10", "program": "dft", "energy_above_hull_meV_per_atom": 0, "magnetic_order": "antiferromagnetic"}, "notes_on_the_results": {"notes": ["In the calculated order, spins are parallel out to 6.90 Å, and opposed in all of the Fe–Fe pairs at 7.01 Å and in all at 7.04 Å. The real crystal's pattern can be another.", "It is an altermagnet, of d-wave type. No translation or inversion takes one spin's atoms to the other's, but a twofold screw rotation does. So the two spins' bands are split, with a sign that changes across two surfaces through Γ. Of the orders that were searched, the best that isn't an altermagnet lies 1.8 meV per Fe higher. That compares the best order of each sort on the structure and k-points of the search's rougher runs, and so leaves out what each gains by relaxing. The two oppose about the same shares of the near pairs of spins, so a list of orders by those shares may show them as one. An order that alternates from cell to cell is no altermagnet. For each of the 7 distinct ways to double the cell, the one that is most like this order was also run, with no atom moved from this order's own relaxed structure. The lowest of those, which alternates across the (110) planes, lies within 0.5 meV per Fe of it, which is too close to rank. The energy that is given for the best other order counts the lowest of the doubled cells too.", "The splittings leave out spin–orbit coupling, and are between each band and the same band of the other spin at its k-point. A mean splitting is over a mesh of 251 k-points that is skewed to keep off the planes where symmetry allows no splitting. The largest splitting found in the top 1 eV of the filled states is 0.077 eV, between −0.76 and −0.68 eV from the valence top, at a point near k = (0.36, 0.19, 0.08). Bands are paired in order of energy, which understates a splitting where they cross. Here k is in the reciprocal axes of the conventional cell."]}, "run_times": {"this_property": ["r²SCAN+U+rVV10 single point with band energies (20 atoms, 90 k-points, bands at 125 k-points, spin-polarised): 82 s on 16 vCPUs (Intel Xeon).", "r²SCAN+U+rVV10 single point, 8 runs (spin-polarised): from 36 s (20 atoms, 48 k-points) to 1.8 min (40 atoms, 24 k-points) on 16 vCPUs (Intel Xeon), summing to 8.3 min.", "Together these used 2.6 vCPU-hours."]}}